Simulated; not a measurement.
{"formula": "NaAg5F8", "space_group": "C2", "property": "orbital make-up of the electronic states", "method": {"name": "r²SCAN, with Löwdin's projections of the states", "program": "our DFT code", "known_error": "In our tests on 61 crystals, our DFT code and VASP agreed within 0.05 eV on a centre and 1 point on a share nine times in ten, but another choice of orbitals often changes a share by 10 to 60% of itself, and typically moves a centre by 0.1 eV, or by 0.3 for an early metal's d and 0.7 for a metal's p."}, "notes": ["Our DFT code projects the states on free atoms' orbitals, made orthogonal by Löwdin's method, and our own script averages over energy, so counts and shares are approximate.", "A shell's centre is the mean energy of the middle 80% of its filled states, over all its element's atoms, and its marks are the means around their 10% and 90% points. Its count includes its share of the bonds, so a formally empty shell has one too.", "What a shell has below the lowest energy that is counted, as in the 2s bands of N, O and F, is left out, so its count can be short.", "Energies are from the valence-band top, and states are counted down to −12 eV. A shell may have gaps between its marks, so its centre is a mean and needn't be a level. Weight in a distant band can pull a mark far out, and the centre too.", "The shares of the highest filled and the lowest empty state are means over any states that are degenerate with them. Those within 0.3 eV can differ, since a flatter band nearby can outweigh that state.", "The rest of the states lies in shells that aren't named, such as most elements' outer s, or in no orbital, as between the atoms. Most metals' empty p shells aren't projected on, so their neighbours' counts and shares take in part of that weight.", "The remaining notes are on the crystal's structure and ground state.", "r²SCAN can choose the wrong magnetic order, or give one to a crystal that really has none."], "caution": "The crystal's structure or ground state is in some doubt; see the notes after the results.", "values": {"filled_shells": {"Ag 4d": {"electrons_per_atom": 9.7, "centre_eV": -1.64, "lower_mark_eV": -4.3, "upper_mark_eV": -0.4}, "F 2p": {"electrons_per_atom": 5.7, "centre_eV": -3.59, "lower_mark_eV": -5.0, "upper_mark_eV": -1.0}}, "shares_within_0.3_eV_of_the_valence_band_top_percent": {"Ag 4d": 68, "F 2p": 31, "the rest": 1}, "shares_within_0.3_eV_of_the_conduction_band_bottom_percent": {"Ag 4d": 62, "F 2p": 36, "the rest": 2}, "shares_of_the_highest_filled_state_percent": {"Ag 4d": 66, "F 2p": 33, "the rest": 1}, "shares_of_the_lowest_empty_state_percent": {"Ag 4d": 63, "F 2p": 33, "the rest": 3}}, "structure": {"cell": {"a": 9.962, "b": 6.89, "c": 6.957, "beta": 129.02}, "sites": [["Na", "2a", 0, 0, 0], ["Ag", "2b", 0, 0.1627, 0.5], ["Ag", "4c", 0.1368, 0.5803, 0.8944], ["Ag", "4c", 0.241, 0.8415, 0.5693], ["F", "4c", 0.0655, 0.2744, 0.8646], ["F", "4c", 0.0822, 0.8821, 0.7763], ["F", "4c", 0.1624, 0.6443, 0.219], ["F", "4c", 0.1987, 0.5282, 0.6561]], "relaxed_in": "r²SCAN", "starting_structure": "a calculated one from the Alexandria database"}, "ground_state": {"method": "r²SCAN", "program": "our DFT code", "energy_above_hull_meV_per_atom": 12, "magnetic_order": "antiferromagnetic", "kind_of_order_is_decided_in_this_method": false}, "notes_on_the_results": {"notes": ["The remaining notes are on the crystal's structure and ground state.", "The crystal's relaxation began in space group I-4 with 14 atoms in the primitive cell, and didn't keep that symmetry.", "The magnetic order is undecided, since a start with parallel spins from this structure ends lower.", "Against the structure on which the magnetic orders were first compared, the lowest one's relaxation strains the crystal by up to 8.9% and shifts atoms by up to 0.32 Å.", "Relaxed from the crystal's structure, a start with parallel spins ends as low or lower, so the magnetic order is in doubt.", "Without a U, the gap in r²SCAN of a compound with moments on an open d shell can be several times too narrow."]}, "run_times": {"this_property": ["Our DFT code, r²SCAN single point with density of states (14 atoms, 6×6×6 k-mesh, 12×12×12 k-mesh for the density of states, spin-polarised): 7.8 min on 16 vCPUs (Intel Xeon)."]}}